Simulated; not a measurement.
{"formula": "Bi7O5F11", "space_group": "C2", "property": "relaxed structure and ground state", "method": {"name": "r²SCAN", "program": "dft", "spin_orbit_shift_from": {"band gap": "r²SCAN+SOC", "formation energy": "r²SCAN+SOC"}, "in_general": "The crystal is relaxed with density functional theory in a plane-wave PAW code, using r²SCAN, a meta-GGA functional, with spin. DFT starts from a learned potential's guess (PET-MAD or PET-OMat) where that lies near the starting structure, and from the starting structure too where the guess goes far. A few collinear magnetic orders are tried wherever a moment survives, and the relaxation keeps the starting symmetry unless such an order lowers it. All this is at 0 K, for perfectly ordered crystals, without zero-point energy, spin–orbit coupling, a Hubbard U or long-range dispersion forces."}, "structure": {"cell": {"a": 13.547, "b": 5.536, "c": 9.178, "beta": 95.73}, "sites": [["Bi", "2a", 0, 0, 0], ["Bi", "4c", 0.0693, 0.6078, 0.7119], ["Bi", "4c", 0.1251, 0.0232, 0.4206], ["Bi", "4c", 0.193, 0.5953, 0.1392], ["O", "2b", 0, 0.8096, 0.5], ["O", "4c", 0.0573, 0.8233, 0.2257], ["O", "4c", 0.107, 0.7295, 0.9499], ["F", "2b", 0, 0.3037, 0.5], ["F", "4c", 0.0578, 0.3321, 0.2169], ["F", "4c", 0.1418, 0.972, 0.6918], ["F", "4c", 0.179, 0.2434, 0.981], ["F", "4c", 0.1894, 0.6587, 0.4643], ["F", "4c", 0.2439, 0.9671, 0.2419]], "relaxed_in": "r²SCAN", "starting_structure": "a measured one from the Crystallography Open Database", "before_relaxation": {"space_group": "C2", "cell": {"a": 13.524, "b": 5.529, "c": 9.189, "beta": 96.17}, "sites": [["Bi", "2a", 0, 0, 0], ["Bi", "4c", 0.0689, 0.6034, 0.7129], ["Bi", "4c", 0.1258, 0.0182, 0.4208], ["Bi", "4c", 0.1939, 0.5904, 0.1396], ["O", "2b", 0, 0.7394, 0.5], ["O", "4c", 0.076, 0.8084, 0.23], ["O", "4c", 0.101, 0.7234, 0.958], ["F", "2b", 0, 0.3204, 0.5], ["F", "4c", 0.053, 0.3134, 0.215], ["F", "4c", 0.141, 0.9934, 0.703], ["F", "4c", 0.181, 0.2354, 0.983], ["F", "4c", 0.195, 0.6744, 0.446], ["F", "4c", 0.245, 0.9864, 0.233]]}}, "values": {"volume_Å3_per_atom": 14.89, "density_g_per_cm3": 8.49, "formation_energy_eV_per_atom": -2.198, "cohesive_energy_eV_per_atom": 3.93, "band_gap_eV": 4.53, "least_direct_gap_eV": 4.55, "formation_energy_with_spin_orbit_eV_per_atom": -2.04, "band_gap_with_spin_orbit_eV": 3.95, "magnetic_order": "none"}, "measured": ["Measured at 293 K: a = 13.524 Å, b = 5.529 Å, c = 9.189 Å and β = 96.17° (European Journal of Solid State and Inorganic Chemistry 31, 943, 1994; COD 6000685). The relaxed volume is 0.3% larger. In the measured cell, the relaxed fractional coordinates put the farthest atom 0.37 Å from its measured place. One F atom's nearest neighbours in the measured crystal include O at 2.32 Å, and in the relaxed one those two lie 2.80 Å apart."], "notes_on_the_results": {"notes": ["Relaxed Bi₇O₅F₁₁: space group C2, 23 atoms in the primitive cell, 14.89 Å³ per atom, 8.49 g/cm³", "Neighbours: Bi1 has 4 O (2 at 2.17 and 2 at 2.35 Å) and 4 F (2 at 2.77 and 2 at 2.80 Å). Bi2 has 3 O (1 at 2.21, 1 at 2.29 and 1 at 2.36 Å) and 5 F at 2.26 to 2.94 Å [1 more F at 3.41 Å]. Bi3 has 6 F at 2.22 to 2.73 Å and 2 O at 2.22 and 2.25 Å. Bi4 has 2 O at 2.13 and 2.43 Å and 5 F at 2.30 to 2.68 Å [1 more F at 3.01 Å]. O1 and O2 have 4 Bi at 2.21 to 2.43 Å. O3 has 3 Bi (1 at 2.13, 1 at 2.17 and 1 at 2.29 Å). F1 and F2 have 4 Bi at 2.44 to 2.77 Å. F3 and F6 have 3 Bi at 2.26 to 2.68 Å. F4 has 3 Bi (1 at 2.30, 1 at 2.43 and 1 at 2.80 Å, the nearest two 124° apart). F5 has 4 Bi (1 at 2.22 and 3 at 2.73 to 3.01 Å). The shortest Bi–Bi distance is 3.58 Å.", "DFT ends in this structure both from the starting structure and from a learned potential's guess.", "Formation energy: −2.198 eV per atom, from rhombohedral Bi (space group R-3m), O₂ molecules and F₂ molecules.", "Magnetism: no moments survive from a start with parallel spins.", "Band gap (r²SCAN): 4.53 eV, indirect, from a point near k = (0, 0.35, 0.5) to the zone-boundary point k = (1, 0, 0). The least direct gap is 4.55 eV, at the zone-boundary point k = (1, 0, 0). Here k is in the reciprocal axes of the conventional cell.", "Band gap in r²SCAN, with spin–orbit coupling: 3.95 eV, against 4.53 eV without it. With it the least direct gap is 3.97 eV.", "In r²SCAN the coupling raises the formation energy by 0.158 eV per atom, to −2.040."]}, "run_times": {"this_calculation": ["The learned potential PET-MAD, first guess at the structure, which DFT may not use (23 atoms): 12 s on 4 vCPUs (AMD EPYC).", "r²SCAN single point, 3 runs (23 atoms): from 15 s (24 k-points) to 36 s (30 k-points, spin-polarised) on 4 vCPUs (AMD EPYC), summing to 87 s.", "r²SCAN single point (23 atoms, 108 k-points): 13 s on 16 vCPUs (AMD EPYC).", "r²SCAN relaxation, 2 runs (23 atoms, 7 steps): 11 s (24 k-points) and 17 s (30 k-points) on 16 vCPUs (AMD EPYC).", "r²SCAN single point with band energies, 2 runs (23 atoms, 30 k-points): 15 s (bands at 49 k-points) and 18 s (bands at 80 k-points) on 16 vCPUs (AMD EPYC).", "r²SCAN+SOC single point with band energies, 2 runs (23 atoms, 24 k-points): 29 s (bands at 11 k-points) and 29 s (with a search for the band edges over many further k-points) on 16 vCPUs (AMD EPYC).", "Together these used 42 vCPU-minutes."]}}